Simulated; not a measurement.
{"formula": "Eu2ZnGe2OS6", "space_group": "P-42_1m", "property": "relaxed structure and ground state", "method": {"name": "r²SCAN0", "program": "our DFT code", "in_general": "The crystal is relaxed with density functional theory in our DFT code, a plane-wave PAW code, using r²SCAN0, a hybrid of r²SCAN with a quarter of exact exchange, with spin. DFT starts from a learned potential's guess (PET-MAD or PET-OMat) where that lies near the starting structure, and from the starting structure too where the guess goes far. A few collinear magnetic orders are tried wherever a moment survives, and the relaxation keeps the starting symmetry unless such an order lowers it. All this is at 0 K, for perfectly ordered crystals, without zero-point energy, spin–orbit coupling, a Hubbard U or long-range dispersion forces. Here r²SCAN relaxes each crystal first and searches its magnetic orders. r²SCAN0 then relaxes it again on a coarser k-mesh, and its energy is corrected to the usual mesh by the change that r²SCAN shows between the two. In HSE06, where we tested it, that leaves an error of about 2 meV per atom in an insulator, and up to 20 in a metal. Where both functionals give a crystal no moments and a gap of over 0.15 eV, and r²SCAN shows that the coarser mesh displaces its structure, that is corrected in the same way.", "caveats": ["With divalent europium a hybrid's gap can depend on the code. In HSE06, on the same structures of 18 such crystals, VASP's gap was 6 to about 75% narrower than that of our DFT code, with a median of 13%. The difference was mostly about 0.2 eV, so it matters most in narrow gaps. Our DFT code is probably nearer to HSE06's own result, since its all-electron and PAW gaps agreed within 3% in three such crystals, though no independent code has confirmed that."]}, "notes": ["Eu's 4f electrons are in the valence. Functionals often place such levels poorly, and we haven't tested r²SCAN0 on them."], "values": {"volume_Å3_per_atom": 22.7, "density_g_per_cm3": 4.41, "formation_energy_eV_per_atom": -1.496, "band_gap_eV": 3.08, "least_direct_gap_eV": 3.13, "magnetic_order": "ferromagnetic", "net_spin_moment_μB_per_formula_unit": 14.0, "largest_atomic_spin_moment_μB": 6.9}, "structure": {"cell": {"a": 9.394, "c": 6.173}, "sites": [["Eu", "4e", 0.8418, 0.6582, 0.0019], ["Ge", "4e", 0.8738, 0.3738, 0.578], ["Zn", "2b", 0.5, 0.5, 0.5], ["S", "8f", 0.6768, 0.4377, 0.7446], ["S", "4e", 0.8658, 0.3658, 0.2315], ["O", "2c", 0, 0.5, 0.6928]], "relaxed_in": "r²SCAN0", "starting_structure": "a measured one from the Crystallography Open Database", "before_relaxation": {"space_group": "P-42_1m", "cell": {"a": 9.384, "c": 6.151}, "sites": [["Eu", "4e", 0.8422, 0.6578, 0.002], ["Ge", "4e", 0.8729, 0.3729, 0.5793], ["Zn", "2b", 0.5, 0.5, 0.5], ["S", "8f", 0.6759, 0.4372, 0.7482], ["S", "4e", 0.8651, 0.3651, 0.2311], ["O", "2c", 0, 0.5, 0.6976]]}}, "measured": ["The calculation began from the structure of COD 7249574 (Wang et al., CrystEngComm, 2024, doi:10.1039/D4CE01051E)."], "notes_on_the_results": {"notes": ["Relaxed Eu₂ZnGe₂OS₆: space group P-42_1m, 24 atoms in the primitive cell, 22.70 Å³ per atom, 4.41 g/cm³", "Neighbours: Eu has 1 O at 2.84 Å and 7 S at 3.04 to 3.11 Å. Ge has 1 O at 1.82 Å and 3 S (1 at 2.14 and 2 at 2.20 Å) [GeOS₃ tetrahedron, angles 101 to 117°]. Zn has 4 S at 2.32 Å [ZnS₄ tetrahedron, angles 99 to 115°]. S1 has 1 Ge at 2.20 Å, 1 Zn at 2.32 Å (Ge–S–Zn 112°) and 2 Eu at 3.04 and 3.06 Å. S2 has 1 Ge at 2.14 Å and 3 Eu (2 at 3.10 and 1 at 3.11 Å). O has 2 Ge at 1.82 Å (134° apart) and 2 Eu at 2.84 Å. The shortest Ge–Ge distance is 3.35 Å, Ge–Zn 3.74 Å and Eu–Ge 3.75 Å.", "Formation energy: −1.496 eV per atom, from distorted bcc Eu (space group Cmme, antiferromagnetic in the lowest state that our search found in r²SCAN0), hcp Zn (space group P6_3/mmc), Ge (space group Fd-3m), O₂ molecules and orthorhombic S₈ (space group Fddd).", "Magnetism: undecided, since r²SCAN0 can't rank its best parallel and opposed orders. The results here are for the one that is ferromagnetic, with a net moment of 14.00 μB per formula unit (μ₀M = 0.599 T). The moments within atomic spheres, whose radii are about 0.4 of each atom's shortest bond and so grow with it, are Eu 6.90 μB. r²SCAN searched the magnetic orders from 11 collinear starts, and its best with opposed spins was then relaxed in r²SCAN0 too. In r²SCAN0 that lies within 0.1 meV per Eu of parallel spins, which is too little to rank them. In r²SCAN itself, the best order with opposed spins lies 0.3 meV per Eu below parallel spins. The parallel state has little or no gap there.", "r²SCAN had relaxed the crystal to 22.48 Å³ per atom.", "Band gap (r²SCAN0): 3.08 eV, indirect, from Z to Γ. Both edges belong to the majority spin. The least direct gap within one spin is 3.13 eV, at Γ. On this structure r²SCAN's gap is 0.20 eV, and its least direct gap within one spin is 0.23 eV."]}, "run_times": {"this_calculation": ["The learned potential PET-OMat, first guess at the structure, which DFT may not use (24 atoms): 8 s on 4 vCPUs (Intel Xeon).", "Our DFT code, r²SCAN single point, 7 runs (spin-polarised): from 32 s (24 atoms, 8 k-points) to 92 s (24 atoms, 36 k-points, light settings) on 4 vCPUs (Intel Xeon), summing to 7.6 min.", "Our DFT code, r²SCAN single point, 15 runs (spin-polarised): from 14 s (24 atoms, 24 k-points, light settings) to 86 s (48 atoms, 18 k-points, light settings) on 16 vCPUs, summing to 9.7 min.", "Our DFT code, r²SCAN relaxation (24 atoms, 45 k-points, spin-polarised, 5 steps): 25 s on 16 vCPUs (AMD EPYC).", "Our DFT code, r²SCAN+U single point, 7 runs (spin-polarised): from 43 s (24 atoms, 16 k-points, light settings) to 1.7 min (48 atoms, 8 k-points, light settings) on 4 vCPUs (Intel Xeon), summing to 8.8 min.", "Our DFT code, r²SCAN+U single point, 8 runs (spin-polarised): from 10 s (48 atoms, 2×2×2 k-mesh, light settings) to 77 s (24 atoms, 72 k-points) on 16 vCPUs, summing to 3.7 min.", "Our DFT code, r²SCAN0 single point, 2 runs (24 atoms, spin-polarised): 63 s (16 k-points) and 96 s (8 k-points) on 16 vCPUs (AMD EPYC).", "Our DFT code, r²SCAN0 single point (48 atoms, 4 k-points, spin-polarised): 35 s on 32 vCPUs (AMD EPYC).", "Our DFT code, PBEsol+U single point, 2 runs (spin-polarised): 36 s (24 atoms, 8 k-points) and 41 s (48 atoms, 4 k-points) on 4 vCPUs (Intel Xeon).", "Our DFT code, r²SCAN0 single point (24 atoms, 8 k-points, spin-polarised): 8.2 min on 16 vCPUs (AMD EPYC).", "Our DFT code, r²SCAN0 single point (48 atoms, 4 k-points, spin-polarised): 19 min on 32 vCPUs (Intel Xeon).", "Our DFT code, r²SCAN0 relaxation (48 atoms, 4 k-points, spin-polarised, 6 steps): 7.3 min on 32 vCPUs (Intel Xeon).", "Our DFT code, r²SCAN0 relaxation (24 atoms, 8 k-points, spin-polarised, 6 steps): 6.3 min on 16 vCPUs (Intel Xeon).", "Our DFT code, r²SCAN single point with band energies, 2 runs (24 atoms, 72 k-points, spin-polarised): 36 s (bands at 17 k-points) and 2.1 min (bands at 34 k-points) on 16 vCPUs.", "Our DFT code, r²SCAN0 single point with band energies (24 atoms, 16 k-points, bands at 2 k-points, spin-polarised): 2.2 min on 16 vCPUs (AMD EPYC).", "Together these used 25 vCPU-hours."]}}